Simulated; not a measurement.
{"formula": "ZrTa2W", "space_group": "P4/mmm", "property": "optical response and colour of a metal", "method": {"name": "r²SCAN", "program": "dft", "known_error": "In our tests on 21 metals, its reflectance near 633 nm missed the measured one by 4 percentage points in the median, but by 19 to 28 in copper, TiN and AuAl₂, and in an earlier test by 38 in VN."}, "notes": ["The spectrum is that of independent particles, without local fields or spin–orbit coupling. The free electrons' damping isn't calculated, but taken as 0.1 eV. The transitions between bands are smeared by 0.1 eV, and their lifetimes, which would smooth peaks and dips, are left out.", "A reflectance is a flat surface's at normal incidence, and the colour is that of its mirror reflection in daylight. They and ε are means over polarisations. The film is free-standing and has that mean ε, and the sunlight is AM1.5G. The sphere is far smaller than the wavelength, and a value for a range is a mean over photon energy.", "The lowest plasmon is taken as the first energy at which ε₁ rises through zero with an ε₂ under 2, or under 5 if that zero is sharp. The strongest peak of energy loss can lie far higher. Over 8 eV ε₁ often grazes zero, so the plasmon can be many eV wide, and another zero could have counted. Its energy hasn't been tested against measurement."], "values": {"unscreened_plasma_energy_of_free_electrons_eV": 6.05, "least_unscreened_plasma_energy_over_polarisations_eV": 4.92, "polarisation_of_plasmon_and_onset": "across c", "lowest_plasmon_eV": 21.13, "interband_onset_eV": null, "reflectance_percent": {"450 nm": 52, "550 nm": 55, "633 nm": 57, "650 nm": 57}, "permittivity_at_633_nm": {"ε1": -1.2, "ε2": 22}, "interband_ε2": {"0.5 eV": 75, "0.75 eV": 47, "1 eV": 25, "1.25 eV": 21, "1.5 eV": 24, "2 eV": 22, "3 eV": 18, "5 eV": 19}, "plasmonic_quality_−ε1/ε2_at_633_nm": 0.05, "colour_CIELAB": {"L*": 79, "a*": 1, "b*": 3, "C*": 3}, "sunlight_absorbed_by_an_opaque_piece_percent": 38, "daylight_through_a_10_nm_film_percent": 21, "width_of_hyperbolic_range_eV": 0.0, "absorption_of_a_small_sphere_in_water_um2_per_um3": {"400 to 700 nm": 13, "700 to 1350 nm": 5.0}, "mean_interband_ε2_from_800_to_2500_nm": 35}, "structure": {"cell": {"a": 3.261, "c": 7.005}, "sites": [["Zr", "1a", 0, 0, 0], ["Ta", "2h", 0.5, 0.5, 0.2794], ["W", "1b", 0, 0, 0.5]], "relaxed_in": "r²SCAN", "starting_structure": "a calculated one from the Alexandria database"}, "ground_state": {"method": "r²SCAN", "program": "dft", "energy_above_hull_meV_per_atom": 120, "magnetic_order": "none"}, "notes_on_the_results": {"notes": ["The free electrons' plasma energy is 6.05 eV (6.5 across c and 4.9 along c). The plasmon is given for light polarised across c, where the crystal conducts best. That polarisation's ε₁ first rises through zero at 2.44 eV, but with an ε₂ of 16 that is too damped to count as a plasmon. The lowest zero that is sharp, or has little loss, is the plasmon at 21.13 eV.", "Up to 8 eV, the mean ε₂ of the transitions between bands has a local peak of 19 at 5.1 eV. For light polarised across c, the ε₂ of the transitions between bands is already over 1 at 0.3 eV, the lowest energy that is looked at, so no onset is given. A clear window, in which it stays under 1 just above the plasmon, is looked for only where the plasmon lies under 5 eV.", "At 633 nm, by axis, ε is −2.5 + 22i across c and 1.5 + 23i along c. Depending on the polarisation, it reflects 57% across c and 55% along c, a contrast of 2 points.", "The absorption of a small sphere of it in water has no strong, clear peak between 0.5 and 5 eV, but rises to 28 μm² per μm³ by 5 eV. The sphere's plasmon needs ε₁ near −3.5 and a small ε₂.", "From 1.31 eV to 2.44 eV, ε₁ is negative for one polarisation and positive for another, and that is the widest of several such stretches. But to count as hyperbolic it has to be larger in size than ε₂ in both, and no such range is 0.05 eV wide. Within that stretch it comes nearest at 1.42 eV, where ε is −7.9 + 24i across c and 7.3 + 22i along c."]}, "run_times": {"this_property": ["r²SCAN single point with independent-particle optics (4 atoms, 768 k-points, 192-point k-mesh for the optics, 71 bands, k·p interpolation between the k-points): 37 s on 4 vCPUs (Intel Xeon)."]}}